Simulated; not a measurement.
{"formula": "Zr3Mn2Ga6", "space_group": "Pmmn", "property": "vacancy", "of": {"defect": "Zr vacancy", "site": ["Zr", "2a", 0.25, 0.25, 0.2319], "charge": 0}, "method": {"name": "r²SCAN supercell, relaxed in a fixed cell", "program": "dft", "known_error": "In 25 pure metals the vacancy's energy was 0.3 eV from the measured one on average and up to 1.1 eV off; no alloy or metallic compound was checked, and of magnetic compounds only two oxides, whose O vacancies were 0.3 and 0.9 eV too high."}, "notes": ["It is in an antiferromagnetic supercell of 88 atoms that repeats every 11.7 Å.", "In the compound the chemical potential of Zr is at most its element's, and wherever it is lower, the vacancy costs less by as much.", "An element's sites are numbered in the order in which the structure lists them.", "The remaining notes are on the crystal's structure and ground state.", "r²SCAN can give a metal moments that are too large, or that the real one lacks, and can choose the wrong order."], "caution": "The crystal's structure or ground state is in some doubt; see the notes after the results.", "values": {"formation_energy_with_its_atom_put_in_its_element_eV": 2.32, "the_same_with_no_atom_moved_eV": 3.09, "element_as": "ω-Zr (space group P6/mmm, lower in r²SCAN than its usual form)", "change_of_net_moment_muB": 0.0}, "structure": {"origin_choice": 2, "cell": {"a": 5.476, "b": 8.778, "c": 7.775}, "sites": [["Zr", "2a", 0.25, 0.25, 0.2319], ["Zr", "4e", 0.25, 0.5299, 0.6432], ["Mn", "4c", 0, 0, 0], ["Ga", "2a", 0.25, 0.25, 0.8698], ["Ga", "2b", 0.25, 0.75, 0.9215], ["Ga", "4e", 0.25, 0.5617, 0.2691], ["Ga", "4f", 0.0083, 0.25, 0.5498]], "relaxed_in": "r²SCAN", "starting_structure": "a calculated one from the Materials Project"}, "ground_state": {"method": "r²SCAN", "program": "dft", "energy_above_hull_meV_per_atom": 0, "magnetic_order": "antiferromagnetic"}, "notes_on_the_results": {"notes": ["Of the sites that DFT relaxed, the cheapest is Zr1.", "Relaxing moves the nearest atoms: 7 Ga by 0.01 to 0.57 Å inwards; 4 Mn by 0.02 Å inwards. The distances that shorten by 0.4 Å or more, to under 3.6 Å, are 4 Ga–Ga from 3.74 to 3.10 Å.", "A learned potential (PET-OMat) gave DFT its first guesses, and found no other low minimum by pushing the atoms around this vacancy. From the undistorted crystal, DFT reached the same energy. Also relaxed: another Zr1, 0.43 eV higher (its largest move is Ga's 0.52 Å and its shortest new contact is Ga–Ga at 3.16 Å); Zr2, 0.55 eV higher (its largest move is Ga's 0.29 Å); another Zr2, 0.90 eV higher (its largest move is Ga's 0.15 Å). That comparison is only on the relaxation's coarser k-points.", "The remaining notes are on the crystal's structure and ground state.", "A non-collinear magnetic order, of which none was calculated, is likely to be lower.", "In its magnetic order, a distortion shifts atoms by up to 0.04 Å, which is averaged out in the structure that is given."]}, "run_times": {"this_property": ["The learned potential PET-OMat, relaxations of a supercell with a vacancy (87 atoms, 4 defect positions): 37 s on 16 vCPUs (AMD EPYC).", "r²SCAN relaxation in a fixed cell, 7 runs (16 k-points, spin-polarised): from 1.8 min (87 atoms, 5 steps) to 8.1 min (87 atoms, 6 steps) on 16 vCPUs, summing to 27 min.", "r²SCAN single point, 7 runs (spin-polarised): from 24 s (44 atoms, 32 k-points) to 6.4 min (87 atoms, 96 k-points) on 16 vCPUs, summing to 19 min.", "Together these used 13 vCPU-hours.", "Its runs, timed or not, include those on the perfect crystal, but not any shared ones behind its element's energy."]}}